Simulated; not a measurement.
{"formula": "Ba2SrWO6", "space_group": "P2_1/c", "property": "Bader charges", "method": {"name": "r²SCAN, with Bader's analysis of the density", "program": "our DFT code", "known_error": "In our tests on over 100 crystals, our DFT code's and VASP's mean charges of an element differed by 0.01 e in the median, and by about 0.3 e at most, in perchlorates, where our DFT code's match a calculation with all the electrons."}, "notes": ["A Bader charge is not an oxidation state: in a salt it's usually smaller, and in an alloy it also counts how the atoms share the space.", "Our own script averages the atoms' charges, and gives any maximum of the density on a bond between two like atoms of a non-metal or metalloid to those atoms.", "The values leave out spin–orbit coupling.", "The remaining notes are on the crystal's structure and ground state.", "In a wide-gap oxide of Ti, V, Nb, Ta, Mo or W, the gap in r²SCAN is typically 0 to 15% below the measured edge of absorption, by our tests."], "values": {"mean_charges_e": {"Ba": 1.6, "Sr": 1.59, "W": 3.14, "O": -1.32}, "mean_basin_volumes_Å3": {"Ba": 23.8, "Sr": 15.5, "W": 8.5, "O": 14.5}}, "structure": {"cell": {"a": 6.112, "b": 6.056, "c": 10.466, "beta": 125.07}, "sites": [["Ba", "4e", 0.257, 0.0169, 0.7512], ["Sr", "2a", 0, 0, 0], ["W", "2d", 0.5, 0, 0.5], ["O", "4e", 0.2113, 0.0111, 0.2811], ["O", "4e", 0.2994, 0.7039, 0.0368], ["O", "4e", 0.3415, 0.2433, 0.5393]], "relaxed_in": "r²SCAN", "starting_structure": "a calculated one from the Alexandria database"}, "ground_state": {"method": "r²SCAN", "program": "our DFT code", "energy_above_hull_meV_per_atom": 0, "magnetic_order": "none"}, "run_times": {"this_property": ["Our DFT code, r²SCAN single point with Bader charges (20 atoms, 108 k-points): 9 s on 16 vCPUs (AMD EPYC)."]}}